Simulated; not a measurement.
{"material": "amorphous Ge₄₈Sb₁₄Se₂₇Te₁₁", "family": "infrared chalcogenide glasses", "design": {"base": "Ge", "second": "Se", "second_percent": 27, "third": "Sb", "third_percent": 14, "fourth": "Te", "fourth_percent": 11}, "nominal_atomic_percent": {"Ge": 48.0, "Sb": 14.0, "Se": 27.0, "Te": 11.0}, "method": "One cell of this glass, which learned potentials quenched from the melt and DFT then relaxed. One cell's values scatter about the glass's. The melts were cooled under a load, which was chosen to bring six trial glasses near their measured densities. So fast a quench leaves more disorder than a real glass has, and the composition may really crystallise or unmix. The cells were relaxed in r²SCAN+rVV10 at one k-point, without spin, first by VASP and then more tightly by our DFT code, which moved this cell's atoms by up to 0.63 Å. The density, the neighbours, the spectrum and HSE06's levels are our DFT code's, of the cells as it left them. The moduli, the formation energy and any dielectric constant are VASP's, of the cells as VASP had left them. A cell counts as relaxed if no force is over 0.15 eV/Å. A learned potential proposes how the ions follow a strain or a field, and directions in which it slides are pinned. That can leave one cell's modulus a fifth too high. The moduli are Voigt's averages, an upper bound. Neighbours are counted within 0.4 Å of the sum of their covalent radii but not across four-membered rings, and their means are over the atoms. The mean bond length averages each kind of bond's median. The formation energy is from the elements' crystals and molecules, whose runs had their own cutoff and k-meshes, with no correction. The electrons' responses are plain r²SCAN's. The spectrum is our DFT code's, of independent electrons on a 2×2×2 mesh, with the empty bands raised by HSE06's shift. Tauc's line is fitted where α is 100,000 to 400,000 per cm. The index is at 1550 nm, from that spectrum alone. The index leaves out the defects' absorption, below the Tauc gap or under 0.25 eV in r²SCAN. A nearly gapless cell's index can be a fifth from the others'. In plain r²SCAN this cell's gap is 0.47 eV at Γ, but 0.22 eV on the spectrum's mesh, so a gap at Γ overstates its band gap.", "check_against_measurements": {"summary": "Against measurements on chalcogenide films and glasses, this method's mean error, and its root-mean-square error in a change, were: density 3% low and 4% (32 cases, and 1 with no value); Young's modulus 14% low and 20% (32 cases); index 7% high and 11% (18 cases); dielectric constant κ 4% high and 24% (8 cases, and 2 with no value); Tauc gap 22% low and 29% (27 cases). Over amorphous materials of all sorts, they were 1% high and 2% for 50 bond lengths, and 1% high and 13% for 53 coordination numbers. Between like materials the Tauc gap did no better than predicting no change. There were too few cases to judge dielectric constant κ. No formation energy or thermal conductivity was compared. The check didn't have our DFT code's relaxation, spectra and levels, so the errors with those are untested.", "properties": {"density": {"bar": "met", "least_change_taken_as_resolved": "10%"}, "Young's modulus": {"bar": "missed, with an error in a change of 20%, against a bar of 13% and 44% for predicting no change", "least_change_taken_as_resolved": "22%"}, "refractive index": {"bar": "missed, with an error in a change of 11%, against a bar of 3.5% and 22% for predicting no change", "least_change_taken_as_resolved": "13%"}, "mean bond length": {"bar": "missed, with an error in a change of 2.7% among films, against a bar of 2% and 22% for predicting no change", "least_change_taken_as_resolved": "4%"}, "mean coordination number": {"bar": "missed, with an error in a change of 13% (15% among films), against a bar of 10% and 69% for predicting no change", "least_change_taken_as_resolved": "17%"}}, "failed": {"Tauc gap, between like materials": "an error in a change of 29%, against a bar of 9% and 24% for predicting no change"}}, "atoms_in_the_cell": {"Ge": 48, "Sb": 14, "Se": 27, "Te": 11}, "density_g_per_cm3": 5.255, "youngs_modulus_gpa": null, "mean_coordination": 3.14, "mean_bond_length_angstrom": 2.566, "formation_energy_ev_per_atom": -0.015, "refractive_index": null, "tauc_gap_ev": null, "bulk_modulus_gpa": null, "shear_modulus_gpa": null, "hse06_gap_between_levels_at_gamma_ev": 0.691, "failures": ["It gave no response to a field. As VASP had left it, its gap in r²SCAN is under 0.25 eV on the spectrum's finer mesh, which is too narrow for a finite field, and its response is left out."], "structure_from_the_learned_potential": {"cubic_cell_side_angstrom": 14.087, "positions_angstrom": {"Ge": [[6.365, 13.151, 10.16], [4.39, 4.241, 11.467], [9.863, 11.432, 8.694], [4.935, 9.697, 10.945], [12.148, 1.926, 13.567], [9.162, 10.187, 10.7], [4.082, 12.737, 9.282], [0.719, 9.643, 11.182], [12.346, 9.015, 8.064], [7.3, 8.631, 4.645], [7.14, 2.117, 5.375], [0.69, 4.489, 0.972], [0.152, 5.368, 3.239], [6.913, 1.094, 11.483], [7.187, 11.615, 13.606], [8.316, 0.921, 7.182], [8.294, 4.362, 9.46], [4.843, 8.469, 4.716], [6.068, 12.642, 2.848], [5.791, 6.378, 11.257], [1.0, 11.651, 7.186], [8.944, 3.758, 5.116], [12.667, 4.55, 6.143], [11.152, 2.543, 5.303], [4.67, 10.908, 7.685], [4.044, 11.633, 3.862], [7.555, 10.573, 2.975], [6.22, 3.095, 10.169], [3.49, 6.236, 9.248], [13.897, 1.032, 5.404], [0.52, 10.988, 3.735], [11.301, 9.607, 2.601], [9.262, 5.134, 11.838], [11.633, 7.594, 9.95], [3.857, 2.408, 13.064], [7.919, 12.896, 8.28], [2.329, 13.685, 7.692], [1.614, 8.154, 7.41], [6.93, 11.057, 11.29], [4.366, 6.063, 5.07], [8.35, 5.409, 7.028], [13.745, 10.769, 9.11], [0.847, 13.993, 12.22], [7.187, 0.695, 3.398], [2.053, 0.55, 4.198], [5.889, 1.215, 13.749], [2.115, 2.475, 0.75], [9.594, 0.021, 3.541]], "Sb": [[9.513, 0.636, 11.491], [0.171, 7.884, 1.037], [0.224, 4.512, 11.446], [5.105, 4.638, 2.751], [2.904, 10.128, 5.877], [5.049, 12.877, 0.381], [8.228, 8.208, 7.134], [10.465, 9.989, 6.546], [1.115, 10.408, 0.066], [4.78, 2.949, 6.264], [7.058, 2.642, 1.62], [9.426, 4.386, 2.524], [7.255, 9.235, 0.702], [10.968, 10.845, 12.613]], "Se": [[4.407, 8.052, 12.511], [5.872, 5.39, 6.997], [13.491, 12.404, 5.548], [7.089, 5.2, 13.033], [9.232, 7.81, 10.295], [10.372, 0.201, 5.897], [9.266, 12.83, 13.729], [9.769, 11.537, 3.335], [0.881, 1.479, 7.607], [3.047, 0.731, 11.591], [3.336, 2.095, 2.801], [3.827, 14.069, 5.778], [0.581, 0.715, 0.488], [1.837, 6.259, 13.953], [2.15, 12.67, 2.706], [1.331, 7.413, 3.394], [0.672, 3.822, 4.964], [2.536, 5.958, 6.844], [13.524, 7.802, 6.43], [12.64, 8.463, 11.926], [5.418, 1.644, 8.428], [9.755, 2.78, 12.923], [12.641, 4.347, 14.007], [5.1, 8.802, 8.738], [3.103, 11.266, 10.94], [2.516, 3.974, 9.86], [1.267, 7.516, 9.799]], "Te": [[11.316, 1.855, 2.657], [11.72, 5.897, 3.879], [9.849, 2.305, 8.819], [6.804, 11.571, 6.331], [12.122, 5.05, 9.69], [7.329, 6.556, 2.826], [11.994, 12.661, 9.634], [12.96, 11.521, 1.521], [10.087, 8.752, 0.31], [4.222, 9.394, 2.316], [13.32, 1.855, 11.037]]}}, "structure_relaxed_by_dft": {"cubic_cell_side_angstrom": 14.023, "positions_angstrom": {"Ge": [[6.333, 13.065, 10.114], [4.459, 4.237, 11.372], [9.838, 11.403, 8.643], [4.837, 9.628, 10.857], [12.134, 1.966, 13.592], [9.104, 10.133, 10.64], [4.066, 12.652, 9.227], [0.794, 9.419, 11.133], [12.215, 8.875, 8.062], [6.967, 8.493, 4.699], [7.364, 2.056, 5.16], [0.64, 4.58, 1.032], [13.963, 5.333, 3.312], [6.892, 1.019, 11.493], [7.045, 11.401, 13.601], [7.713, 1.148, 7.394], [8.41, 4.348, 9.525], [4.511, 8.197, 4.429], [6.105, 12.573, 2.867], [5.873, 6.358, 11.245], [0.968, 11.596, 7.075], [9.196, 3.673, 5.225], [12.335, 5.118, 6.246], [11.256, 2.186, 5.664], [4.6, 10.864, 7.567], [3.96, 11.678, 3.798], [7.31, 10.331, 2.98], [6.33, 3.048, 10.183], [3.621, 6.18, 9.14], [13.779, 1.164, 5.562], [0.402, 11.096, 3.556], [11.294, 9.691, 2.585], [9.342, 5.133, 11.876], [11.617, 7.464, 9.949], [3.916, 2.465, 13.025], [7.887, 12.906, 8.226], [2.357, 13.589, 7.618], [1.564, 8.018, 7.378], [6.849, 10.95, 11.244], [3.272, 6.04, 4.332], [8.373, 5.312, 7.055], [13.771, 10.54, 9.038], [0.922, 13.939, 12.216], [7.632, 0.499, 3.269], [2.035, 0.705, 4.22], [5.894, 1.193, 13.767], [2.172, 2.606, 0.768], [10.112, 13.736, 3.283]], "Sb": [[9.5, 0.576, 11.49], [13.909, 8.079, 1.0], [0.413, 4.409, 11.26], [5.36, 4.464, 2.68], [2.869, 10.099, 5.7], [4.997, 12.806, 0.427], [8.156, 8.098, 7.138], [10.372, 9.877, 6.52], [0.847, 10.529, 0.235], [5.076, 3.429, 5.417], [7.306, 2.522, 1.557], [9.767, 4.296, 2.645], [7.059, 8.972, 0.728], [10.808, 10.766, 12.678]], "Se": [[4.302, 7.961, 12.393], [5.964, 5.476, 6.747], [13.394, 12.445, 5.519], [7.194, 5.316, 13.071], [9.196, 7.741, 10.219], [10.26, 13.967, 5.773], [9.116, 12.611, 13.802], [9.498, 11.113, 3.536], [0.919, 1.435, 7.721], [3.088, 0.788, 11.554], [3.464, 2.07, 2.728], [3.829, 13.986, 5.729], [0.651, 0.836, 0.501], [1.684, 6.477, 14.01], [2.08, 12.768, 2.675], [1.245, 7.326, 3.596], [0.371, 4.005, 5.238], [2.555, 5.88, 6.85], [13.354, 7.608, 6.385], [12.576, 8.343, 11.928], [5.526, 1.855, 8.28], [9.749, 2.737, 12.888], [12.627, 4.42, 13.829], [4.946, 8.744, 8.632], [3.054, 11.236, 10.911], [2.647, 3.852, 9.703], [1.338, 7.319, 9.758]], "Te": [[11.672, 2.166, 2.913], [11.553, 6.329, 3.683], [9.748, 2.162, 8.808], [6.779, 11.521, 6.312], [12.196, 4.917, 9.529], [7.466, 6.492, 3.01], [12.072, 12.479, 9.542], [12.666, 11.907, 1.547], [9.968, 8.64, 0.37], [4.018, 9.439, 2.117], [13.29, 1.797, 11.007]]}}, "structure_as_vasp_had_left_it": {"cubic_cell_side_angstrom": 14.034, "positions_angstrom": {"Ge": [[6.316, 13.101, 10.117], [4.476, 4.227, 11.349], [9.832, 11.352, 8.675], [4.83, 9.645, 10.871], [12.156, 1.981, 13.592], [9.098, 10.103, 10.673], [4.046, 12.682, 9.226], [0.758, 9.45, 11.134], [12.23, 8.872, 8.048], [7.015, 8.493, 4.703], [7.298, 2.081, 5.208], [0.644, 4.594, 1.001], [13.996, 5.337, 3.286], [6.907, 1.053, 11.464], [7.046, 11.416, 13.613], [8.253, 0.924, 7.152], [8.404, 4.297, 9.507], [4.551, 8.233, 4.436], [6.127, 12.575, 2.866], [5.874, 6.365, 11.242], [0.95, 11.62, 7.065], [9.113, 3.725, 5.192], [12.413, 5.066, 6.229], [11.261, 2.383, 5.633], [4.575, 10.882, 7.568], [3.976, 11.689, 3.799], [7.346, 10.333, 2.987], [6.286, 3.013, 10.064], [3.631, 6.19, 9.164], [13.791, 1.212, 5.504], [0.404, 11.101, 3.555], [11.316, 9.681, 2.595], [9.333, 5.107, 11.861], [11.632, 7.465, 9.945], [3.941, 2.477, 13.036], [7.889, 12.855, 8.268], [2.33, 13.624, 7.62], [1.576, 8.069, 7.424], [6.845, 10.97, 11.25], [3.313, 6.077, 4.356], [8.361, 5.31, 7.081], [13.758, 10.566, 9.028], [0.929, 13.951, 12.254], [7.593, 0.528, 3.304], [2.019, 0.69, 4.204], [5.934, 1.21, 13.762], [2.185, 2.621, 0.765], [10.073, 13.815, 3.345]], "Sb": [[9.515, 0.556, 11.508], [13.946, 8.096, 0.984], [0.445, 4.447, 11.249], [5.25, 4.394, 2.894], [2.85, 10.106, 5.69], [5.006, 12.843, 0.425], [8.147, 8.091, 7.17], [10.366, 9.862, 6.522], [0.874, 10.541, 0.151], [5.004, 3.275, 5.825], [7.246, 2.555, 1.61], [9.675, 4.364, 2.611], [7.04, 8.976, 0.733], [10.808, 10.762, 12.703]], "Se": [[4.302, 7.969, 12.407], [5.939, 5.471, 6.862], [13.4, 12.476, 5.481], [7.189, 5.294, 13.063], [9.205, 7.711, 10.226], [10.322, 0.036, 5.906], [9.121, 12.632, 13.816], [9.527, 11.155, 3.505], [0.896, 1.468, 7.683], [3.113, 0.761, 11.601], [3.452, 2.078, 2.747], [3.811, 14.001, 5.722], [0.652, 0.851, 0.527], [1.694, 6.49, 13.989], [2.091, 12.771, 2.656], [1.278, 7.329, 3.571], [0.454, 3.987, 5.191], [2.556, 5.92, 6.862], [13.405, 7.626, 6.38], [12.568, 8.349, 11.939], [5.485, 1.727, 8.258], [9.747, 2.723, 12.911], [12.63, 4.442, 13.832], [4.938, 8.762, 8.644], [3.034, 11.248, 10.908], [2.637, 3.841, 9.696], [1.333, 7.326, 9.804]], "Te": [[11.588, 2.2, 2.896], [11.582, 6.311, 3.698], [9.891, 2.174, 8.852], [6.769, 11.522, 6.317], [12.216, 4.921, 9.523], [7.368, 6.508, 2.978], [12.047, 12.492, 9.544], [12.708, 11.885, 1.508], [9.969, 8.634, 0.387], [4.03, 9.461, 2.105], [13.342, 1.807, 11.024]]}}, "electronic_dielectric_constant": null, "notes_on_the_results": {"why_null": "Values of refractive_index and tauc_gap_ev that aren't known to be sound are left out. Values of youngs_modulus_gpa, bulk_modulus_gpa and shear_modulus_gpa that aren't known to be sound are left out."}, "run_times": ["melt and quench on a learned NEP in LAMMPS, and an anneal on PET-MAD-S 1.6, 6 runs (100 atoms): 722 to 1,275 s each on 4 vCPUs (AMD EPYC, Intel Xeon).", "r²SCAN+rVV10 relaxation in our DFT code, 6 runs (100 atoms): 55 to 204 s each on 8 vCPUs (AMD EPYC, Intel Xeon).", "r²SCAN optical spectrum and HSE06 levels in our DFT code, 6 runs (100 atoms): 100 to 129 s each on 16 vCPUs (AMD EPYC)."]}